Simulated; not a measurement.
{"material": "amorphous SiO₂/largely crystalline HfO₂ with an oxide layer of 50% Mg and 50% Rb", "family": "dipole layers between amorphous silica and largely crystalline hafnia", "design": {"dopant": "Rb", "codopant": "Mg", "share": 50}, "added_cations_1e14_per_cm2": {"Mg": 3.63, "Rb": 3.63}, "method": "Learned potentials made this structure. NEP89 quenched the two films, and PET-MAD relaxed them, and then, with every mass set to 25 u, melted the middle of the stack at 5000 K, held it at 3200 K for 4.5 ps, cooled it to 1400 K in 9 ps and then to 100 K, and relaxed it. r²SCAN at 500 eV (PAW, Γ point, dipole correction) then relaxed it for up to 12 steps, towards 0.12 eV/Å. Atoms tagged 0 stayed where the potentials put them, and those tagged 2 moved as one body. The undoped stacks' and crystalline oxides' values were calculated beforehand in the DFT code, with the same PAW files. A threshold shift is the vacuum step of a blank, which is the same stack with a layer of HfO₂, less this stack's.", "check_against_measurements": "This method missed its check: for six elements, differences between mean shifts were 0.32 V off, where 0.25 was allowed and predicting no change gives 0.44. That supports a large change's direction, and not its size. The other quantities are unchecked. No measured shift was compared for Rb.", "limits": "There is no silicon channel, gate metal or fixed charge, and the layer was put at the interface by hand. The potentials have no explicit long-range electrostatics. PET-MAD's energies favour large dipoles more than r²SCAN's do, so it probably exaggerates differences between layers. The slab's free faces can set its gap. The melt's height is fixed by an assumed volume for each oxide, which the added thickness mostly repeats.", "note": "This is one small glass. Its step scatters from glass to glass by 0.6 to 1.2 V, depending on the layer, so only the mean of many is a prediction. A state's shares are as the DFT code divides it among the atoms, and another division would give other shares.", "zero_of_the_shifts": "The blank only adds HfO₂ to HfO₂, which should shift nothing, yet its vacuum step lies 0.26 ± 0.05 V from that of the stack with no layer, for an unknown cause. So the zero of these shifts is unsure by about that much, and those from the blank were mostly more negative than the measured ones.", "threshold_shift_of_all_cells_V": {"mean": -1.329, "standard_error": 0.092, "cells": 126, "mean_from_the_stack_with_no_layer": -1.071}, "r2SCAN": {"vacuum_step_hafnia_less_silica_eV": -1.026, "slab_gap_eV": 4.032, "highest_filled_state_shares": {"Si": 0.03, "O": 0.94, "Hf": 0.0, "Mg": 0.02, "Rb": 0.01}, "lowest_empty_state_shares": {"Si": 0.08, "O": 0.52, "Hf": 0.26, "Mg": 0.09, "Rb": 0.05}, "threshold_shift_V": -0.601, "largest_force_left_eV_per_angstrom": 3.129, "dopants": {"Mg": {"effective_coordination_number": 3.93, "oxygen_bond_angstrom": 2.001, "share_of_its_oxygens_on_Si": 0.5, "share_of_its_oxygens_on_Hf": 0.58}, "Rb": {"effective_coordination_number": 7.3, "oxygen_bond_angstrom": 2.906, "share_of_its_oxygens_on_Si": 0.56, "share_of_its_oxygens_on_Hf": 0.48}}, "Si_O_Si_bridges": 46, "oxygens_on_one_Si": 5, "O_O_bonds": 0}, "structure_from_the_learned_potentials": {"cell_angstrom": [10.5, 10.5, 28.0], "elements": "Si Si O O Si O O Si O Si Si Si O O O O Si Si O O O O Si O O O O O Si O Si O O O O O Si O Si O Si O O O O O O O O O Si O Si Si Si Si O Si O O O O O Si Si O O O O O O Si O O O O O O Hf O O O O O Hf O O Hf O Hf O O Hf O O O Hf Hf O Hf Hf O O Hf O O O O Hf Hf O Hf Hf Hf O O O O Hf O O O O O O O Hf O Hf Hf O O Hf O O O O Hf Hf Hf O Hf O O Mg Rb O O Rb O O Mg O O Rb Mg Mg Rb", "tags": "10011110111001011101001010100101101010011100011111101000111000010011101011221221211222222111112112122221121222212121111222111111212221212121112211111111111111", "positions_angstrom": [[6.599, 3.78, 12.344], [10.06, 7.42, 6.106], [2.42, 7.739, 7.244], [3.569, 8.095, 9.561], [9.116, 0.77, 11.541], [0.646, 3.399, 9.33], [5.928, 5.707, 9.828], [6.4, 3.985, 6.652], [5.569, 10.379, 10.414], [2.262, 1.227, 11.913], [6.933, 0.983, 13.627], [7.18, 6.887, 5.8], [9.618, 8.591, 7.158], [3.889, 0.992, 12.091], [2.889, 2.609, 8.169], [0.627, 9.286, 9.302], [0.522, 3.309, 10.948], [7.266, 4.756, 9.51], [6.654, 5.325, 5.71], [10.462, 4.721, 11.529], [2.307, 5.9, 5.449], [6.117, 7.909, 5.069], [4.669, 5.238, 10.785], [0.992, 3.598, 6.643], [3.973, 4.132, 9.861], [8.722, 7.001, 5.24], [10.241, 7.267, 10.581], [6.251, 1.048, 8.216], [8.091, 9.01, 7.523], [5.149, 4.549, 12.173], [3.432, 8.661, 8.095], [1.956, 0.644, 10.418], [1.541, 0.576, 13.156], [0.709, 1.144, 8.09], [7.127, 3.643, 10.762], [4.889, 4.062, 7.222], [9.463, 6.025, 11.269], [2.571, 5.163, 7.923], [4.986, 8.916, 5.694], [1.77, 8.392, 11.56], [1.527, 0.079, 8.976], [9.89, 9.826, 11.517], [0.806, 8.001, 5.202], [0.138, 6.085, 6.867], [6.625, 2.439, 6.071], [6.062, 10.221, 13.034], [7.928, 0.95, 10.466], [7.367, 4.546, 13.496], [10.006, 2.093, 11.372], [8.548, 5.593, 9.97], [3.25, 7.903, 11.108], [2.778, 10.134, 8.087], [0.348, 8.71, 10.78], [1.266, 2.675, 7.978], [3.678, 4.028, 8.289], [6.469, 0.862, 6.592], [3.605, 6.338, 11.352], [4.899, 10.248, 11.879], [6.283, 2.292, 12.948], [7.447, 4.266, 7.852], [7.717, 10.283, 6.536], [4.834, 8.659, 7.3], [3.55, 8.438, 5.008], [6.842, 0.23, 9.507], [1.484, 5.181, 6.697], [7.299, 7.582, 7.286], [1.894, 2.848, 11.736], [7.693, 9.434, 9.02], [8.459, 0.841, 13.054], [5.354, 0.035, 5.667], [4.299, 8.76, 11.952], [2.321, 7.546, 5.63], [8.076, 2.598, 17.323], [5.578, 2.633, 17.211], [3.833, 4.32, 22.941], [6.278, 7.815, 22.989], [0.32, 2.612, 17.355], [6.598, 6.063, 21.177], [7.715, 0.815, 21.457], [2.803, 0.866, 19.35], [3.877, 6.06, 20.981], [10.487, 4.305, 19.109], [2.815, 7.767, 19.345], [9.132, 9.562, 20.98], [7.715, 4.314, 21.463], [9.086, 7.815, 22.938], [3.832, 0.816, 22.932], [2.466, 7.812, 21.459], [6.273, 0.81, 22.982], [1.498, 4.28, 17.546], [7.932, 0.841, 19.274], [0.402, 6.068, 17.484], [9.207, 9.575, 18.916], [8.224, 5.987, 17.189], [9.079, 0.817, 22.933], [0.9, 0.297, 15.883], [1.685, 7.762, 17.52], [10.38, 6.063, 22.566], [10.476, 0.657, 18.872], [2.466, 4.314, 21.463], [5.131, 9.561, 22.56], [6.597, 2.565, 21.175], [1.352, 9.564, 21.179], [6.764, 4.277, 17.72], [1.254, 4.558, 15.554], [6.277, 4.31, 22.992], [0.052, 8.123, 18.7], [9.125, 2.568, 20.981], [5.129, 6.061, 22.568], [2.463, 0.815, 21.461], [3.876, 2.571, 20.982], [9.414, 6.074, 18.85], [7.718, 7.812, 21.462], [4.157, 2.558, 18.85], [1.347, 6.062, 21.172], [5.674, 5.946, 17.253], [2.668, 9.578, 17.482], [8.001, 7.752, 19.245], [9.421, 2.555, 18.833], [9.084, 4.32, 22.938], [3.879, 9.56, 20.976], [1.346, 2.563, 21.171], [2.849, 2.553, 17.294], [5.32, 7.82, 18.897], [2.791, 4.312, 19.274], [7.996, 4.364, 19.317], [1.535, 0.936, 17.571], [5.302, 0.798, 18.932], [10.378, 9.562, 22.568], [4.212, 6.057, 18.852], [1.028, 7.811, 22.988], [1.022, 0.815, 22.99], [5.128, 2.563, 22.567], [5.328, 4.282, 19.149], [1.026, 4.311, 22.989], [2.934, 6.127, 17.304], [3.835, 7.814, 22.931], [4.174, 9.553, 18.826], [10.377, 2.564, 22.565], [6.787, 7.731, 17.376], [6.8, 7.737, 15.248], [6.752, 0.856, 17.47], [6.602, 9.562, 21.169], [9.125, 6.065, 20.98], [7.46, 6.406, 13.943], [3.84, 2.415, 14.741], [6.796, 0.755, 15.206], [5.573, 9.562, 17.105], [3.412, 6.424, 14.464], [1.044, 7.863, 15.558], [8.854, 6.605, 12.637], [0.2, 6.122, 15.566], [8.099, 9.585, 17.268], [3.745, 9.224, 14.63], [9.295, 9.306, 14.762], [5.53, 9.341, 15.077], [1.962, 9.736, 14.657], [10.227, 2.528, 14.605]]}, "structure_after_r2SCAN": {"cell_angstrom": [10.5, 10.5, 28.0], "elements": "Si Si O O Si O O Si O Si Si Si O O O O Si Si O O O O Si O O O O O Si O Si O O O O O Si O Si O Si O O O O O O O O O Si O Si Si Si Si O Si O O O O O Si Si O O O O O O Si O O O O O O Hf O O O O O Hf O O Hf O Hf O O Hf O O O Hf Hf O Hf Hf O O Hf O O O O Hf Hf O Hf Hf Hf O O O O Hf O O O O O O O Hf O Hf Hf O O Hf O O O O Hf Hf Hf O Hf O O Mg Rb O O Rb O O Mg O O Rb Mg Mg Rb", "tags": "10011110111001011101001010100101101010011100011111101000111000010011101011221221211222222111112112122221121222212121111222111111212221212121112211111111111111", "positions_angstrom": [[6.706, 3.825, 12.228], [10.06, 7.42, 6.106], [2.42, 7.739, 7.244], [3.589, 8.024, 9.522], [9.207, 0.795, 11.352], [0.666, 3.511, 9.233], [6.001, 5.722, 9.822], [6.4, 3.985, 6.652], [5.522, 10.19, 10.417], [2.423, 1.265, 11.744], [7.189, 1.031, 13.362], [7.18, 6.887, 5.8], [9.618, 8.591, 7.158], [4.052, 1.15, 11.77], [2.889, 2.609, 8.169], [0.662, 9.209, 9.222], [0.652, 3.299, 10.829], [7.318, 4.749, 9.518], [6.654, 5.325, 5.71], [10.688, 4.682, 11.513], [2.307, 5.9, 5.449], [6.117, 7.909, 5.069], [4.736, 5.237, 10.756], [0.992, 3.598, 6.643], [4.027, 4.147, 9.832], [8.722, 7.001, 5.24], [10.181, 7.274, 10.604], [6.251, 1.048, 8.216], [8.091, 9.01, 7.523], [5.208, 4.515, 12.13], [3.432, 8.661, 8.095], [1.926, 0.597, 10.357], [1.729, 0.642, 13.013], [0.709, 1.144, 8.09], [7.115, 3.56, 10.646], [4.889, 4.062, 7.222], [9.671, 5.95, 11.402], [2.571, 5.163, 7.923], [4.986, 8.916, 5.694], [1.801, 8.331, 11.491], [1.508, 0.045, 8.932], [9.949, 9.836, 11.402], [0.806, 8.001, 5.202], [0.138, 6.085, 6.867], [6.625, 2.439, 6.071], [6.507, 10.224, 12.671], [7.891, 0.924, 10.441], [7.544, 4.726, 13.237], [10.12, 2.08, 11.083], [8.555, 5.518, 10.244], [3.306, 7.861, 11.073], [2.778, 10.134, 8.087], [0.39, 8.685, 10.714], [1.266, 2.675, 7.978], [3.678, 4.028, 8.289], [6.469, 0.862, 6.592], [3.652, 6.298, 11.328], [4.894, 10.214, 12.084], [6.448, 2.372, 12.889], [7.447, 4.266, 7.852], [7.717, 10.283, 6.536], [4.834, 8.659, 7.3], [3.55, 8.438, 5.008], [6.757, 0.17, 9.538], [1.484, 5.181, 6.697], [7.299, 7.582, 7.286], [2.031, 2.87, 11.567], [7.703, 9.429, 9.01], [8.743, 1.01, 12.916], [5.354, 0.035, 5.667], [4.341, 8.672, 11.934], [2.321, 7.546, 5.63], [8.376, 2.674, 16.726], [5.866, 2.711, 16.636], [4.19, 4.381, 22.281], [6.635, 7.875, 22.328], [0.637, 2.665, 16.702], [6.954, 6.123, 20.516], [8.071, 0.875, 20.796], [3.112, 0.865, 18.686], [4.234, 6.12, 20.32], [10.837, 4.494, 18.321], [3.086, 7.853, 18.646], [9.488, 9.623, 20.319], [8.072, 4.374, 20.802], [9.442, 7.875, 22.277], [4.188, 0.876, 22.271], [2.823, 7.872, 20.798], [6.63, 0.871, 22.321], [1.838, 4.381, 16.778], [8.305, 0.913, 18.654], [0.562, 6.167, 16.415], [9.589, 9.658, 18.267], [8.389, 5.991, 16.441], [9.436, 0.877, 22.273], [1.019, 0.009, 15.575], [1.982, 7.813, 16.77], [10.736, 6.123, 21.905], [10.813, 0.773, 18.346], [2.823, 4.374, 20.802], [5.488, 9.621, 21.9], [6.953, 2.625, 20.514], [1.708, 9.624, 20.518], [7.026, 4.33, 17.136], [1.885, 4.542, 14.806], [6.634, 4.37, 22.332], [0.334, 8.102, 17.968], [9.482, 2.628, 20.32], [5.485, 6.122, 21.908], [2.82, 0.875, 20.8], [4.233, 2.631, 20.322], [9.74, 6.167, 18.033], [8.075, 7.873, 20.802], [4.455, 2.623, 18.204], [1.704, 6.122, 20.511], [5.878, 5.994, 16.657], [3.085, 9.607, 16.711], [8.349, 7.786, 18.585], [9.751, 2.684, 18.192], [9.44, 4.381, 22.278], [4.236, 9.621, 20.316], [1.703, 2.624, 20.511], [3.136, 2.581, 16.662], [5.604, 7.849, 18.386], [3.099, 4.362, 18.598], [8.356, 4.442, 18.652], [1.814, 0.975, 17.01], [5.599, 0.869, 18.372], [10.735, 9.622, 21.907], [4.482, 6.097, 18.237], [1.385, 7.871, 22.328], [1.379, 0.875, 22.329], [5.485, 2.624, 21.907], [5.638, 4.345, 18.586], [1.383, 4.371, 22.328], [3.168, 6.159, 16.704], [4.192, 7.874, 22.27], [4.457, 9.605, 18.198], [10.734, 2.624, 21.905], [7.02, 7.836, 16.89], [6.985, 7.818, 14.839], [7.066, 0.936, 16.961], [6.959, 9.622, 20.508], [9.482, 6.125, 20.319], [7.988, 6.34, 14.15], [3.996, 2.821, 14.113], [7.056, 0.759, 14.917], [5.831, 9.586, 16.608], [4.382, 6.418, 14.152], [1.874, 7.886, 14.724], [9.628, 6.421, 13.007], [0.931, 6.176, 14.394], [8.368, 9.631, 16.716], [4.332, 9.994, 13.661], [9.652, 9.212, 14.208], [5.953, 9.536, 14.637], [2.428, 9.786, 14.302], [10.482, 2.637, 14.131]]}, "run_times": ["melt and quench of 2 cells with the learned potential PET-MAD, 64 runs (158 atoms): 4,064 to 5,571 s each on 4 vCPUs (AMD EPYC).", "r²SCAN relaxation, 126 runs (158 atoms): 115 to 1,168 s each on 16 vCPUs (AMD EPYC, Intel Xeon).", "HSE06 single point, 4 runs (158 atoms): 514 to 966 s each on 16 vCPUs (AMD EPYC, Intel Xeon)."]}